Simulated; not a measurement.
{"formula": "RbLiTlF5", "space_group": "C2/c", "property": "relaxed structure and formation energy", "method": {"name": "r²SCAN", "program": "our DFT code", "known_error": "On oxides and halides in our tests, it missed measured formation enthalpies by 0.07 eV per atom and volumes by 1% on average. Its competing phases and elements may have used any of our builds. Put on one zero, their energies agreed within 0.13 meV per atom in nine of ten, but about one magnetic run in fifty ended in another state."}, "notes": ["A learned potential took the relaxation's first steps, and DFT finished it. No distortion of lower symmetry was looked for, except any that an order of spins or orbitals brings, so the crystal may be unstable against one.", "The values with spin–orbit coupling rest on a further run, with no atom moved. All the others leave it out. In our tests on six compounds, our DFT code and VASP differed by 0.01 eV per atom on average in the coupling's effect on the formation energy.", "The hull is built from a list of measured and predicted phases of these elements, in the same method. Most of those were relaxed by a learned potential and then loosely by DFT, which in a few left the potential's cell as it was.", "Without spin–orbit coupling, which lowers free atoms of Tl, Pb, Bi and Po, the cohesive energy is too high.", "A label such as F1 counts that element's sites, in the structure's order.", "The formation energy is relative to bcc Rb, bcc Li, hcp Tl and F₂ molecules.", "Our list of phases has no other structure of this formula, so none was compared.", "The gap of a halide in r²SCAN is typically 25 to 35% too narrow, by our tests."], "structure": {"cell": {"a": 7.385, "b": 10.025, "c": 8.223, "beta": 114}, "sites": [["Rb", "4e", 0, 0.3409, 0.25], ["Li", "4e", 0, 0.6927, 0.25], ["Tl", "4a", 0, 0, 0], ["F", "4e", 0, 0.0731, 0.25], ["F", "8f", 0.0902, 0.1978, 0.6093], ["F", "8f", 0.199, 0.4276, 0.9029]], "relaxed_in": "r²SCAN", "before_relaxation": {"source": "a calculated one from the Alexandria database", "space_group": "C2/c", "cell": {"a": 7.543, "b": 10.21, "c": 8.376, "beta": 114.73}, "sites": [["Rb", "4e", 0, 0.339, 0.25], ["Li", "4e", 0, 0.6929, 0.25], ["Tl", "4a", 0, 0, 0], ["F", "4e", 0, 0.0728, 0.25], ["F", "8f", 0.0894, 0.1973, 0.6087], ["F", "8f", 0.1992, 0.4309, 0.901]]}}, "values": {"formation_energy_eV_per_atom": -2.558, "energy_above_hull_meV_per_atom": 36, "cohesive_energy_eV_per_atom": 3.66, "band_gap_eV": 3.95, "gap_is_direct": true, "least_direct_gap_eV": 3.95, "density_g_per_cm3": 4.68, "volume_Å3_per_atom": 17.38, "magnetic_order": "none", "formation_energy_with_spin_orbit_eV_per_atom": -2.542, "band_gap_with_spin_orbit_eV": 3.93, "least_direct_gap_with_spin_orbit_eV": 3.93, "dimensions_of_bonding": 3, "is_polar": false, "nearest_neighbours_Å": {"Li–F": 1.9, "Tl–F": 2.16, "Rb–F": 2.69}, "neighbours": {"Rb": "7 F at 2.69 to 3.10 Å", "Li": "4 F (2 at 1.90 and 2 at 1.92 Å) [LiF₄ tetrahedron, angles 102 to 113°]", "Tl": "6 F (2 at 2.16, 2 at 2.17 and 2 at 2.18 Å) [TlF₆ octahedron, angles 86 to 94°]", "F1": "2 Tl at 2.18 Å (141° apart) and 1 Rb at 2.69 Å", "F2": "1 Li at 1.90 Å, 1 Tl at 2.17 Å and 2 Rb at 2.79 and 3.10 Å", "F3": "1 Li at 1.92 Å, 1 Tl at 2.16 Å and 1 Rb at 2.76 Å"}, "shortest_distances_of_other_pairs_Å": {"Rb–Li": 3.53, "Li–Tl": 3.7, "Rb–Tl": 3.77}, "lowest_mixture_of_other_formulas": [{"formula": "Rb2LiTlF6", "space_group": "Fm-3m", "share_of_atoms": 0.625, "formation_energy_eV_per_atom": -2.693, "structure_is_from": "the Materials Project"}, {"formula": "LiTlF4", "space_group": "I4_1/a", "share_of_atoms": 0.375, "formation_energy_eV_per_atom": -2.429, "structure_is_from": "OQMD"}], "energy_above_that_mixture_meV_per_atom": 36}, "notes_on_the_results": {"notes": ["Through its 4 F, Li shares corners with 4 Tl. Through its 6 F, Tl shares corners with 4 Li and 2 Tl (Tl–F–Tl 141°). That count leaves out Rb.", "No moments survive from a start with parallel spins.", "The band gap is direct, at Γ."]}, "run_times": {"relaxation_and_ground_state": ["The learned potential PET-MAD, first guess at the structure, which DFT may not use (16 atoms): 9 s on 4 vCPUs (AMD EPYC).", "Our DFT code, r²SCAN single point, 2 runs (16 atoms): 11 s (24 k-points) and 12 s (36 k-points, spin-polarised) on 4 vCPUs (Intel Xeon).", "Our DFT code, r²SCAN single point (16 atoms, 150 k-points): 7 s on 16 vCPUs (Intel Xeon).", "Our DFT code, r²SCAN relaxation (16 atoms, 36 k-points, 6 steps): 10 s on 16 vCPUs (Intel Xeon).", "Our DFT code, r²SCAN single point with band energies (16 atoms, 36 k-points, bands at 83 k-points): 6 s on 16 vCPUs (Intel Xeon).", "Our DFT code, r²SCAN single point with band energies (16 atoms, 36 k-points, bands at 20 k-points): 18 s on 4 vCPUs (Intel Xeon).", "Our DFT code, r²SCAN+SOC single point with band energies (16 atoms, 24 k-points, bands at 11 k-points): 9 s on 16 vCPUs (Intel Xeon).", "Together these used 12 vCPU-minutes."]}}